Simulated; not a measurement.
{"formula": "Cs2Se", "space_group": "Pnma", "property": "phonon spectrum", "method": {"name": "harmonic phonons by finite displacements in r²SCAN+rVV10", "program": "The DFT code for the forces and phonopy 4.13 for the interpolation, with our own scripts for the force constants and sums", "known_error": "In our tests of r²SCAN on insulators without moments, the highest optical frequency at Γ, without any longitudinal shift, was typically 1.3% from the measured one (91 crystals) and the entropy at 298 K 1.2% (62), with nine in ten within about 6 and 4%, but one soft polar mode was 30% too low."}, "notes": ["The force constants are from frozen waves at 8 distinct wavevectors, on a superlattice that is at least 11 Å across.", "The LO–TO splitting is from Born charges and ε∞ found by perturbation theory with r²SCAN.", "The optical frequencies at Γ are without the shift of the longitudinal modes.", "The sums over the modes are given whether or not the crystal survives to each temperature, and leave out anharmonicity and thermal expansion.", "An instability between the calculated wavevectors could be missed, as could a weak one to a uniform strain.", "The Debye temperature is that of a Debye spectrum with the same mean frequency, and can lie far from the usual one, which rests on the sound waves.", "The dispersion's lines are in the reciprocal axes of the conventional cell, and run from Γ up to the wave that doubles the primitive cell. A point with * is interpolated, which is least sure for the lowest branches, and can make a real mode imaginary. At ζ = 0 the longitudinal modes have their shift for that direction.", "Wavevectors q are in the reciprocal axes of the conventional cell.", "The remaining notes are on the crystal's structure and ground state.", "The gap in r²SCAN+rVV10 is typically 20 to 30% too narrow, by our tests."], "values": {"has_imaginary_modes": false, "highest_frequency_cm-1": 141, "optical_frequencies_at_gamma_cm-1": [27, 34, 34, 37, 40, 42, 43, 47, 47, 48, 50, 52, 57, 57, 58, 58, 60, 61, 69, 71, 76, 80, 82, 85, 95, 97, 98, 98, 100, 109, 110, 116, 118], "highest_longitudinal_frequency_at_gamma_cm-1": 141, "frequencies_at_zone_boundary_cm-1": {"q = (0, 0, 1/2)": [17, 17, 19, 19, 34, 34, 42, 42, 44, 44, 47, 47, 48, 48, 56, 56, 57, 57, 57, 57, 63, 63, 70, 70, 82, 82, 92, 92, 97, 97, 99, 99, 109, 109, 134, 134], "q = (1/2, 1/2, 0)": [18, 18, 18, 18, 39, 39, 39, 39, 45, 45, 45, 45, 51, 51, 51, 51, 62, 62, 62, 62, 73, 73, 73, 73, 86, 86, 86, 86, 104, 104, 104, 104, 109, 109, 109, 109], "q = (1/2, 0, 1/2)": [22, 22, 24, 24, 33, 33, 36, 36, 41, 41, 45, 45, 48, 48, 51, 51, 57, 57, 57, 57, 62, 62, 63, 63, 88, 88, 98, 98, 98, 98, 98, 98, 117, 117, 126, 126], "q = (1/2, 0, 0)": [22, 22, 23, 23, 26, 26, 39, 39, 39, 39, 43, 43, 45, 45, 48, 48, 54, 54, 58, 58, 63, 63, 78, 78, 87, 87, 98, 98, 98, 98, 104, 104, 113, 113, 122, 122], "q = (1/2, 1/2, 1/2)": [22, 22, 22, 22, 38, 38, 38, 38, 42, 42, 42, 42, 51, 51, 51, 51, 60, 60, 60, 60, 74, 74, 74, 74, 87, 87, 87, 87, 104, 104, 104, 104, 110, 110, 110, 110], "q = (0, 1/2, 1/2)": [29, 29, 38, 38, 38, 38, 39, 39, 40, 40, 44, 44, 50, 50, 51, 51, 59, 59, 59, 59, 68, 68, 72, 72, 85, 85, 85, 85, 102, 102, 105, 105, 109, 109, 112, 112], "q = (0, 1/2, 0)": [32, 32, 33, 33, 36, 36, 40, 40, 42, 42, 46, 46, 50, 50, 52, 52, 59, 59, 63, 63, 66, 66, 76, 76, 84, 84, 85, 85, 98, 98, 107, 107, 108, 108, 112, 112]}, "dispersion_cm-1": {"(ζ, 0, 0)": {"ζ = 0": [0, 0, 0, 27, 33, 35, 38, 40, 42, 43, 47, 47, 49, 50, 52, 57, 57, 58, 58, 60, 61, 69, 71, 76, 82, 85, 95, 97, 98, 98, 100, 109, 110, 110, 116, 129], "ζ = 1/4*": [12, 13, 16, 27, 30, 30, 37, 39, 41, 42, 46, 46, 47, 48, 50, 52, 56, 56, 58, 59, 63, 63, 75, 77, 85, 87, 97, 98, 98, 99, 100, 107, 110, 112, 117, 127], "ζ = 1/2": [22, 22, 23, 23, 26, 26, 39, 39, 39, 39, 43, 43, 45, 45, 48, 48, 54, 54, 58, 58, 63, 63, 78, 78, 87, 87, 98, 98, 98, 98, 104, 104, 113, 113, 122, 122]}, "(0, ζ, 0)": {"ζ = 0": [0, 0, 0, 27, 33, 35, 37, 40, 42, 43, 47, 47, 49, 50, 52, 57, 57, 58, 60, 61, 62, 69, 71, 76, 80, 82, 85, 95, 98, 98, 100, 109, 110, 116, 118, 133], "ζ = 1/4*": [16, 19, 29, 31, 35, 36, 41, 41, 42, 43, 47, 47, 49, 50, 54, 55, 56, 57, 60, 62, 64, 71, 72, 75, 83, 83, 84, 89, 97, 99, 100, 108, 109, 112, 112, 128], "ζ = 1/2": [32, 32, 33, 33, 36, 36, 40, 40, 42, 42, 46, 46, 50, 50, 52, 52, 59, 59, 63, 63, 66, 66, 76, 76, 84, 84, 85, 85, 98, 98, 107, 107, 108, 108, 112, 112]}, "(0, 0, ζ)": {"ζ = 0": [0, 0, 0, 27, 33, 35, 37, 40, 42, 43, 47, 47, 49, 50, 52, 57, 57, 58, 60, 61, 61, 69, 71, 76, 80, 82, 88, 95, 97, 98, 98, 100, 110, 116, 118, 141], "ζ = 1/4*": [9, 10, 19, 24, 28, 37, 40, 41, 43, 43, 45, 47, 50, 50, 53, 53, 57, 57, 58, 60, 63, 66, 68, 76, 80, 83, 89, 95, 97, 97, 99, 100, 109, 111, 126, 139], "ζ = 1/2": [17, 17, 19, 19, 34, 34, 42, 42, 44, 44, 47, 47, 48, 48, 56, 56, 57, 57, 57, 57, 63, 63, 70, 70, 82, 82, 92, 92, 97, 97, 99, 99, 109, 109, 134, 134]}}, "density_of_states": {"bin_width_cm-1": 10, "percent_of_modes": [0, 3, 6, 12, 17, 14, 10, 5, 9, 7, 10, 5, 2, 0]}, "mean_frequency_cm-1": 65, "mean_frequency_by_element_cm-1": {"Cs": 54, "Se": 87}, "debye_temperature_of_the_mean_frequency_K": 125, "widest_gap_cm-1": 0, "zero_point_energy_meV_per_atom": 12.1, "vibrational_free_energy_meV_per_atom": {"50 K": 9, "100 K": -4, "200 K": -45, "298 K": -98, "600 K": -306, "1000 K": -642}, "vibrational_entropy_J_per_K_mol_atoms": {"50 K": 15.9, "100 K": 30.5, "200 K": 47.0, "298 K": 56.8, "600 K": 74.2, "1000 K": 86.9}, "isochoric_heat_capacity_J_per_K_mol_atoms": {"50 K": 18.4, "100 K": 22.9, "200 K": 24.4, "298 K": 24.7, "600 K": 24.9, "1000 K": 24.9}, "isochoric_specific_heat_at_298_K_J_per_g_K": 0.215, "mean_on_site_force_constant_N_per_m": {"Cs": 27, "Se": 39}, "rms_displacement_along_one_axis_at_298_K_Å": {"Cs": 0.194, "Se": 0.183}, "rms_displacement_along_one_axis_at_0_K_Å": {"Cs": 0.054, "Se": 0.056}, "rms_displacement_by_axis_at_298_K_Å": {"Cs": {"a": 0.21, "b": 0.19, "c": 0.182}, "Se": {"a": 0.202, "b": 0.174, "c": 0.172}}}, "measured": ["Measured on Cs2Se (phase not stated): heat capacity 76 J/(mol K), or 25.333 J/(K·mol of atoms) (298.15 K).", "Measured on Cs2Se (phase not stated): heat capacity 76 J/(mol K) (298.15 K)."], "structure": {"cell": {"a": 8.61, "b": 5.528, "c": 10.777}, "sites": [["Cs", "4c", 0.0292, 0.25, 0.1806], ["Cs", "4c", 0.1535, 0.25, 0.5729], ["Se", "4c", 0.2411, 0.25, 0.8893]], "relaxed_in": "r²SCAN+rVV10", "starting_structure": "a calculated one from the Materials Project"}, "ground_state": {"method": "r²SCAN+rVV10", "program": "dft", "energy_above_hull_meV_per_atom": 0, "magnetic_order": "none"}, "notes_on_the_results": {"notes": ["The zone's boundary is listed only where a wave doubles the cell. The softest mode there has 77% of its kinetic energy on Cs and 23% on Se, and moves the atoms mostly along b.", "The spectrum has no gap wider than 6 cm⁻¹."]}, "run_times": {"this_property": ["r²SCAN+rVV10 single point, 13 runs (12 atoms, 32 k-points): 26 to 33 s each on 4 vCPUs (AMD EPYC), summing to 6.5 min.", "r²SCAN+rVV10 single point, 38 runs (24 atoms, 16 k-points): 13 to 23 s each on 16 vCPUs, summing to 12 min.", "r²SCAN DFPT permittivity and Born charges with their ground state (12 atoms, 36 k-points, further k-points of its own for the field's response): 1.9 min on 4 vCPUs (Intel Xeon Platinum 8488C).", "phonopy, phonon spectrum and thermal properties from given force constants (12 atoms): 3 s on 4 vCPUs (AMD EPYC).", "phonopy, phonon density of states from given force constants (12 atoms): 2 s on 4 vCPUs (AMD EPYC).", "phonopy, phonon dispersion from given force constants (12 atoms): 2 s on 4 vCPUs (AMD EPYC).", "Together these used 3.7 vCPU-hours."]}}